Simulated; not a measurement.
{"formula": "Cs3AuO2", "space_group": "P2_1/c", "property": "orbital make-up of the electronic states", "method": {"name": "r²SCAN+rVV10, with Löwdin's projections of the states", "program": "our DFT code", "known_error": "In our tests on 61 crystals, our DFT code and VASP agreed within 0.05 eV on a centre and 1 point on a share nine times in ten, but another choice of orbitals often changes a share by 10 to 60% of itself, and typically moves a centre by 0.1 eV, or by 0.3 for an early metal's d and 0.7 for a metal's p."}, "notes": ["Our DFT code projects the states on free atoms' orbitals, made orthogonal by Löwdin's method, and our own script averages over energy, so counts and shares are approximate.", "A shell's centre is the mean energy of the middle 80% of its filled states, over all its element's atoms, and its marks are the means around their 10% and 90% points. Its count includes its share of the bonds, so a formally empty shell has one too.", "What a shell has below the lowest energy that is counted, as in the 2s bands of N, O and F, is left out, so its count can be short.", "Energies are from the valence-band top, and states are counted down to −12 eV, or −17 for Cs 5p. A shell may have gaps between its marks, so its centre is a mean and needn't be a level. Weight in a distant band can pull a mark far out, and the centre too.", "The shares of the highest filled and the lowest empty state are means over any states that are degenerate with them. Those within 0.3 eV can differ, since a flatter band nearby can outweigh that state.", "The empty d shell of Cs isn't projected on, so the other atoms' shares take in part of that weight.", "These states are calculated without spin–orbit coupling, which would split Au 5d and Cs 5p.", "The remaining notes are on the crystal's structure and ground state.", "In our tests on compounds of Rh, Ir, Pd, Pt or Au with oxygen or a halogen, the gap in r²SCAN+rVV10 was typically 30 to 50% narrower than HSE06's, which may itself be too wide.", "With spin–orbit coupling a gap in r²SCAN+rVV10 is usually too narrow, so it needn't be nearer the real one than the gap without."], "caution": "Some of these results are doubtful; see the notes after them.", "structure": {"cell": {"a": 10.098, "b": 19.676, "c": 13.823, "beta": 132.58}, "sites": [["Cs", "4e", 0.0472, 0.0898, 0.078], ["Cs", "4e", 0.0799, 0.0894, 0.5733], ["Cs", "4e", 0.1534, 0.2489, 0.7765], ["Cs", "4e", 0.2353, 0.0706, 0.9138], ["Cs", "4e", 0.2404, 0.5961, 0.2982], ["Cs", "4e", 0.2618, 0.5862, 0.7944], ["Cs", "4e", 0.3399, 0.7441, -0.0017], ["Cs", "4e", 0.4047, 0.2333, 0.6387], ["Cs", "4e", 0.432, 0.5629, 0.1332], ["Au", "4e", 0.099, 0.7486, 0.1135], ["Au", "4e", 0.2407, 0.0786, 0.409], ["Au", "4e", 0.4425, 0.5795, 0.6391], ["O", "4e", 0.0645, 0.1803, 0.9137], ["O", "4e", 0.0672, 0.0055, 0.3645], ["O", "4e", 0.2625, 0.6765, 0.1406], ["O", "4e", 0.282, 0.508, 0.6165], ["O", "4e", 0.398, 0.1531, 0.8343], ["O", "4e", 0.4167, 0.1503, 0.4542]], "relaxed_in": "r²SCAN+rVV10", "starting_structure": "a measured one from the Crystallography Open Database"}, "values": {"filled_shells": {"Cs 5p": {"electrons_per_atom": 5.9, "centre_eV": -8.74, "lower_mark_eV": -9.6, "upper_mark_eV": -8.0}, "Au 5d": {"electrons_per_atom": 9.4, "centre_eV": -3.36, "lower_mark_eV": -4.4, "upper_mark_eV": -1.3}, "O 2p": {"electrons_per_atom": 5.3, "centre_eV": -1.73, "lower_mark_eV": -4.6, "upper_mark_eV": -0.1}}, "shares_within_0.3_eV_of_the_valence_band_top_percent": {"O 2p": 70, "Au 5d": 24, "the rest": 6}, "shares_within_0.3_eV_of_the_conduction_band_bottom_percent": {"O 2p": 6, "Au 5d": 2, "the rest": 93}, "shares_of_the_highest_filled_state_percent": {"O 2p": 73, "Au 5d": 22, "the rest": 5}, "shares_of_the_lowest_empty_state_percent": {"O 2p": 6, "Au 5d": 2, "the rest": 92}}, "ground_state": {"method": "r²SCAN+rVV10", "program": "our DFT code", "energy_above_hull_meV_per_atom": 0, "magnetic_order": "none"}, "notes_on_the_results": {"notes": ["The highest energy at which Cs 5p holds most of the states is −7.93 eV, and the next band begins 3.00 eV above that.", "The rest of the states lies in shells that aren't named, such as most elements' outer s, or in no orbital, as between the atoms. At the conduction-band bottom it is so large that the named shells are a poor description. Most metals' empty p shells aren't projected on, so their neighbours' counts and shares take in part of that weight.", "The remaining notes are on the crystal's structure and ground state.", "An estimate puts this formula's other structure higher. It rests on a stored DFT result in our DFT code's r²SCAN, shifted by a fit to the scale of our DFT code's r²SCAN+rVV10. Only the shift depends on a structure that a learned potential relaxed.", "The ground state's band edges weren't searched for again with spin–orbit coupling, so its gap with that may be too wide."]}, "run_times": {"this_property": ["Our DFT code, r²SCAN+rVV10 single point with density of states (72 atoms, 3×3×3 k-mesh, 108-point k-mesh for the density of states): 23 min on 16 vCPUs (Intel Xeon)."]}}